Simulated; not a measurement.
{"formula": "Ca2Au3Sn", "space_group": "Fmmm", "property": "optical response and colour of a metal", "method": {"name": "r²SCAN", "program": "dft", "known_error": "In our tests on 21 metals, its reflectance near 633 nm missed the measured one by 4 percentage points in the median, but by 19 to 28 in copper, TiN and AuAl₂, and in an earlier test by 38 in VN."}, "notes": ["The spectrum is that of independent particles, without local fields or spin–orbit coupling. The free electrons' damping isn't calculated, but taken as 0.1 eV. The transitions between bands are smeared by 0.1 eV, and their lifetimes, which would smooth peaks and dips, are left out.", "A reflectance is a flat surface's at normal incidence, and the colour is that of its mirror reflection in daylight. They and ε are means over polarisations. The film is free-standing and has that mean ε, and the sunlight is AM1.5G. The sphere is far smaller than the wavelength, and a value for a range is a mean over photon energy. The dip is the lowest clear local minimum from 390 to 750 nm, and its place is only rough.", "r²SCAN puts the filled d bands of Au too high, so any transitions from them begin too low, in a true metal by some tenths of an eV.", "The lowest plasmon is taken as the first energy at which ε₁ rises through zero with an ε₂ under 2, or under 5 if that zero is sharp. The strongest peak of energy loss can lie far higher."], "values": {"unscreened_plasma_energy_of_free_electrons_eV": 4.58, "least_unscreened_plasma_energy_over_polarisations_eV": 3.86, "polarisation_of_plasmon_and_onset": "along a", "lowest_plasmon_eV": 2.1, "interband_onset_eV": null, "width_of_clear_window_above_plasmon_eV": 0.0, "reflectance_percent": {"450 nm": 47, "550 nm": 48, "633 nm": 64, "650 nm": 67}, "permittivity_at_633_nm": {"ε1": -9.7, "ε2": 8.2}, "dip_in_reflectance": {"wavelength_nm": 520, "reflectance_percent": 45}, "interband_ε2": {"0.5 eV": 59, "0.75 eV": 42, "1 eV": 32, "1.25 eV": 23, "1.5 eV": 24, "2 eV": 7.5, "3 eV": 9.3, "5 eV": 6.2}, "plasmonic_quality_−ε1/ε2_at_633_nm": 1.2, "colour_CIELAB": {"L*": 76, "a*": 9, "b*": 3, "C*": 10}, "sunlight_absorbed_by_an_opaque_piece_percent": 34, "daylight_through_a_10_nm_film_percent": 47, "width_of_hyperbolic_range_eV": 0.0, "absorption_of_a_small_sphere_in_water_um2_per_um3": {"400 to 700 nm": 28, "700 to 1350 nm": 6.1}, "mean_interband_ε2_from_800_to_2500_nm": 34}, "structure": {"cell": {"a": 7.226, "b": 9.443, "c": 16.425}, "sites": [["Ca", "8f", 0.25, 0.25, 0.25], ["Ca", "8g", 0.2379, 0, 0], ["Au", "8i", 0, 0, 0.1681], ["Au", "16m", 0, 0.248, 0.4165], ["Sn", "8i", 0, 0, 0.3346]], "relaxed_in": "r²SCAN", "starting_structure": "a calculated one from the Alexandria database"}, "ground_state": {"method": "r²SCAN", "program": "dft", "energy_above_hull_meV_per_atom": 58, "magnetic_order": "none"}, "notes_on_the_results": {"notes": ["The free electrons' plasma energy is 4.58 eV (5.5 along a, 3.9 along b and 4.2 along c). The plasmon is given for light polarised along a, where the crystal conducts best. With the transitions between bands, the lowest plasmon lies at 2.10 eV, where that polarisation's ε₁ rises through zero and ε₂, with the free electrons' part, is 2.8. With such a loss a zero counts only if its width is under a fifth of its energy, and this one's width is 0.38 eV. By axis, the lowest plasmons are: 2.10 eV along a, none under 8 eV (a zero at 3.74 eV is too damped) along b and none under 8 eV (a zero at 3.53 eV is too damped) along c.", "Up to 8 eV, the mean ε₂ of the transitions between bands has local peaks of 9.3 at 3.0 eV and 7.2 at 4.6 eV. For light polarised along a, the ε₂ of the transitions between bands is already over 1 at 0.3 eV, the lowest energy that is looked at, so no onset is given. It is over 1 at the plasmon, so no clear window, in which it would stay under 1, opens there.", "At 633 nm, by axis, ε is −1.9 + 2.8i along a, −14 + 11i along b and −13 + 11i along c. Depending on the polarisation, it reflects 43% along a, 75% along b and 73% along c, a contrast of 32 points.", "Between 0.5 and 5 eV, a small sphere of it in water absorbs with its most prominent peak at 3.48 eV, where its cross-section for each volume is 61 μm² per μm³ and ε is −1.4 + 4.5i for the polarisation that absorbs most. The sphere's plasmon needs ε₁ near −3.5 and a small ε₂.", "From 6.69 eV to 8 eV, the highest that is looked at, ε₁ is negative for one polarisation and positive for another, and that is the widest of several such stretches. But to count as hyperbolic it has to be larger in size than ε₂ in both, and no such range is 0.05 eV wide. Within that stretch it comes nearest at 7.84 eV, where ε is 1.3 + 3.2i along a, −1.0 + 2.2i along b and −1.2 + 2.3i along c."]}, "run_times": {"this_property": ["r²SCAN single point with independent-particle optics (12 atoms, 240 k-points, 120-point k-mesh for the optics, 192 bands, k·p interpolation between the k-points): 3.2 min on 4 vCPUs (Intel Xeon)."]}}